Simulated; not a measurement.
{"fragment": "CH3CH2CH3", "formula": "C3H8", "face": "tetragonal WSi₂(112)", "about": "Part of a network of reactions for the thermal atomic layer deposition of WSi2 on itself. The slab was cut from the crystal at rev-vdW-DF2's lattice (a = 3.226, c = 7.858 Å), and is 8.4 Å thick, with its lowest 57% of atoms held and Si outermost. In rev-vdW-DF2 it had the lowest surface energy of 19 endings of 9 low-index faces that aren't polar, each in its smallest cell, at chemical potentials midway between those of the film's equilibria with its two neighbouring solids. In rev-vdW-DF2's tests of this slab with Cl, CO and an adatom, a finer k-mesh than the energies' moved an energy of adsorption by up to 0.005 eV (0.3%), a wider cell (where the site was the same) by 0.04 eV (2.4%), and more held layers by 0.09 eV (5.5%), where the percentages are of those energies' mean size. Its outer atoms shift off their symmetric places, in patterns that lie within 0.02 eV a cell of one another. The film is taken to be this form of the crystal, though it may grow in another, or be amorphous.", "method": "Plane-wave PAW DFT. rev-vdW-DF2 made the structures and vibrations, from starts that learned potentials proposed, and r²SCAN+rVV10, optB88-vdW and RPBE are single points on those structures. optB88-vdW is close kin to rev-vdW-DF2, so their agreement shows little, and RPBE has no dispersion, so it binds large fragments too weakly. A star marks what is adsorbed. Each fragment is alone in its cell on a clean face, where a film that grows is crowded and rough. Energies are electronic, with no zero-point energy unless they say so. The slab is W24Si60, with its lowest 48 atoms held, in a cell of 1.24 nm² by 25 Å, with a dipole correction. Its k-mesh is 2×2 shifted for structures and 3×3 for energies, which are extrapolated from a Gaussian smearing of 0.2 eV. Each energy had a search for lower electronic states. rev-vdW-DF2's also tested for a magnet, and the other methods have spin only where it found one. Free molecules and solids were relaxed in rev-vdW-DF2 too, in cells and meshes of their own, and each method has one cutoff for them and the slab. Atoms count as bonded within 1.22 times the sum of their covalent radii plus 0.1 Å, and hollows of different stacking aren't told apart. Wavenumbers are with the slab held still, so by the reduced mass the stretch of a bond to one of its atoms is too low, by up to about half where that atom is much the lighter.", "search": "The learned potential PET-MAD relaxed 112 starts, which were made by docking it at random sites. It then tried 64 changes to the lowest. Another learned potential relaxed 144 more starts. DFT relaxed 5 of the proposed structures.", "known_errors": ["Against 9 binding energies of H, O and small molecules on Ru, Rh and Ir, derived from measurements, the mean absolute error was 0.33 eV (29% of the mean size) in rev-vdW-DF2, 0.49 (43%) in r²SCAN+rVV10, 0.33 (29%) in optB88-vdW and 0.29 (25%) in RPBE. In rev-vdW-DF2, all of them were too strong. RPBE's error is mostly that of NH₃ and two alkanes, which it binds too weakly or not at all. In rev-vdW-DF2, 7 differences between them of over 0.2 eV (0.61 on average) were 25% off, and 100% had the right sign. So rev-vdW-DF2 missed our pass mark (0.2 eV and 25%, with differences under 50% off and 85% right in sign). Trends between faces are barely tested. No measured case had a halogen, a precursor or a large ligand, or was on Mo or a compound.", "A random 75 early fragments were searched again, about three times as hard and from another seed. In rev-vdW-DF2 that found a state over 0.1 eV lower (3% of a mean formation energy) in 6 of them, by at most 0.8 eV. The larger ones among them had had about 50 to 65 starts on PET-MAD, where later ones have 112."], "adsorption_energy_eV": {"reaction": "CH3CH2CH3(g) → CH3CH2CH3*", "rev-vdW-DF2": -0.32, "r²SCAN+rVV10": -0.32, "optB88-vdW": -0.4, "RPBE": 0.16, "range": "0.56 eV, 187% of their mean size (0.08 eV without RPBE)", "signs": "differ, but only by RPBE's"}, "formation_energy_eV": {"reaction": "3 CH4(g) → CH3CH2CH3* + 2 H2(g)", "rev-vdW-DF2": 1.01, "r²SCAN+rVV10": 1.19, "optB88-vdW": 0.94, "RPBE": 1.76, "range": "0.82 eV, 67% of their mean size (0.25 eV without RPBE)", "signs": "agree"}, "desorption": {"about": "Whole, by detailed balance with an ideal gas, assuming that every collision sticks with no barrier, on 15 sites a nm². It may react sooner. The adsorbate's atoms vibrate harmonically on a rigid slab, with imaginary modes and those under 50 cm⁻¹ raised to that, which understates the entropy of what is loosely bound.", "°C": [200, 300, 400], "rev-vdW-DF2_zero_point_change_on_adsorbing_eV": 0.01, "free_energy_of_adsorption_at_10_Pa_eV": {"rev-vdW-DF2": [0.74, 0.95, 1.16], "r²SCAN+rVV10": [0.74, 0.95, 1.15], "optB88-vdW": [0.67, 0.88, 1.08]}, "log10_rate_constant_per_s": {"rev-vdW-DF2": [12.0, 12.4, 12.7], "r²SCAN+rVV10": [12.0, 12.4, 12.6], "optB88-vdW": [11.2, 11.8, 12.1], "range": [0.8, 0.6, 0.6]}, "unbound_at_this_structure_or_too_weakly_bound_for_a_rate_in": ["RPBE"]}, "in_rev-vdW-DF2": {"bonded": "no bond to the slab", "bonds_to_the_slab_Å": "none, and the nearest contact is 2.82 Å", "own_bonds_Å": {"C1–C5": 1.53, "C5–C8": 1.53}, "bader_charge_e": -0.04, "bader_charges_e": {"C1": 0.03, "C5": 0.06, "C8": 0.03}, "work_function_eV": {"clean": 4.63, "with_it": 4.57}, "largest_move_of_a_slab_atom_Å": 0.02, "wavenumbers_cm-1": "14 38 45 62 70 89 230 277 363 722 859 879 900 1041 1138 1167 1269 1316 1349 1368 1421 1430 1438 1449 1453 2896 2914 2924 2934 2976 2985 2990 2994", "poses_and_their_eV_above_it_on_the_structures_mesh": [["no bond to the slab", 0.0], ["no bond to the slab", 0.02]], "structure_Å": "C1 0.00 0.00 3.33; H2 0.36 -0.95 2.90; H3 0.01 -0.11 4.43; H4 -1.05 0.13 3.01; C5 0.88 1.16 2.88; H6 0.83 1.26 1.78; H7 0.48 2.11 3.28; C8 2.34 0.99 3.30; H9 2.43 0.92 4.40; H10 2.96 1.84 2.96; H11 2.77 0.08 2.87"}, "run_times": ["a search for a fragment's poses with the learned potential PET-MAD (95 atoms): 691 s on 16 vCPUs (Intel Xeon).", "relaxations with a learned potential, and not DFT (95 atoms): 18 s on one shared H100.", "rev-vdW-DF2 relaxation of a slab, 6 runs (84 to 95 atoms): 26 to 744 s each on 16 vCPUs (AMD EPYC, Intel Xeon).", "rev-vdW-DF2 single point on a slab, with a search for lower electronic states, 3 runs (84 to 95 atoms): 16 to 257 s each on 16 vCPUs (AMD EPYC).", "r²SCAN+rVV10 single point on a slab, with a search for lower electronic states, 2 runs (84 to 95 atoms): 82 to 338 s each on 16 vCPUs (AMD EPYC, Intel Xeon).", "optB88-vdW single point on a slab, with a search for lower electronic states, 2 runs (84 to 95 atoms): 29 to 41 s each on 16 vCPUs (AMD EPYC).", "RPBE single point on a slab, with a search for lower electronic states, 2 runs (84 to 95 atoms): 19 to 40 s each on 16 vCPUs (AMD EPYC, Intel Xeon).", "rev-vdW-DF2 force constants of an adsorbate by finite differences in the DFT code, 2 runs (95 atoms): 503 to 543 s each on 16 vCPUs (AMD EPYC, Intel Xeon)."]}